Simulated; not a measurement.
{"formula": "MnSnSbO6", "space_group": "C2/c", "property": "magnetic ground state among collinear orders", "method": {"name": "r²SCAN+U (U = 1.7 eV on Mn)", "program": "dft", "known_error": "On oxides and halides with a U in our tests, it told rightly whether a magnet has a net moment or is an antiferromagnet in 158 of 184, missed measured ordered moments by 0.3 μB on average, and gave an order to 10 of 11 that really have none. Its competing phases and elements may have used any of our builds. Put on one zero, their energies agreed within 0.13 meV per atom in nine of ten, but about one magnetic run in fifty ended in another state."}, "notes": ["The moments are spins alone, and a site's is that within a sphere whose radius is about 0.4 of its atom's shortest bond.", "The values with spin–orbit coupling rest on a further run, with no atom moved and the spins started along c. All the others leave it out.", "In our tests on oxides, the gap in r²SCAN with a U missed measured ones by 0.5 eV on average, and was about as often too wide as too narrow.", "With a U, an order of the d orbitals can distort a crystal far more than it really does."], "caution": "Some of these results are doubtful; see the notes after them.", "values": {"magnetic_order": "ferromagnetic", "kind_of_order_is_decided_in_this_method": true, "net_moment_μB_per_formula_unit": 4.0, "magnetisation_T": 0.45, "site_moments_μB": {"Mn": 3.48}, "with_spin_orbit": {"sizes_of_spin_moments_μB": {"Mn": 3.48}, "net_spin_moment_μB_per_formula_unit": 4.0}, "without_it_on_the_same_k_points": {"sizes_of_spin_moments_μB": {"Mn": 3.49}, "net_spin_moment_μB_per_formula_unit": 4.0}, "list_of_orders_from_another_structure_or_filling": [{"order": "parallel spins", "energy_meV_per_magnetic_atom": 0}, {"order": "spins opposed in half of the Mn–Mn pairs at 4.37 Å and 2/3 at 5.21 Å", "energy_meV_per_magnetic_atom": 16.6}, {"order": "spins opposed in none of the Mn–Mn pairs at 4.37 Å and 1/3 at 5.21 Å", "energy_meV_per_magnetic_atom": 40}, {"order": "spins opposed in all of the Mn–Mn pairs at 4.37 Å and 2/3 at 5.21 Å", "energy_meV_per_magnetic_atom": 41}]}, "structure": {"cell": {"a": 5.124, "b": 9.164, "c": 8.779, "beta": 91.16}, "sites": [["Mn", "4a", 0, 0, 0], ["Sn", "4e", 0, 0.3206, 0.25], ["Sb", "4e", 0, 0.6523, 0.25], ["O", "8f", 0.1684, 0.4939, 0.372], ["O", "8f", 0.1696, 0.191, 0.8679], ["O", "8f", 0.1745, 0.1509, 0.3766]], "relaxed_in": "r²SCAN+U (U = 1.7 eV on Mn)", "starting_structure": "a calculated one from the Alexandria database"}, "ground_state": {"method": "r²SCAN+U", "program": "dft", "energy_above_hull_meV_per_atom": 140}, "notes_on_the_results": {"notes": ["By their coarse meshes of k-points, the list's energies can be several meV off.", "The runs in the list of orders had another structure, spin state or filling of the orbitals than the ground state, so their energies don't measure the coupling of its spins.", "The crystal's relaxation began in space group P-31c with 18 atoms in the primitive cell, and didn't keep that symmetry.", "This is the lowest state found from 12 collinear starts. The list's distances and energies, per Mn, are from rougher runs with fewer k-points, on the structure to which parallel spins first relaxed. With the two compared states relaxed and with the full k-points, the best other state (spins opposed in none of the pairs at 4.37 Å and 2/3 at 5.21 Å) lies 10.2 meV per Mn higher. The list leaves out further states, from +54 up.", "Parallel spins gain 193 meV per Mn on leaving the crystal's symmetry, under which the electrons share a degenerate level's orbitals equally. That comes from filling some of those orbitals rather than others, together with the distortion, and mostly from the filling if the atoms hardly move.", "The electrons with a U may settle in several states, and this is the lowest that a search found in this cell. The orbitals with a U have less symmetry than the starting structure, and the atoms were free to follow."]}}